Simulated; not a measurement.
{"material": "amorphous Y₀.₈Al₀.₂O₁.₅ on Si₃Ge", "family": "amorphous insulators on silicon, germanium and other cubic channels", "design": {"channel": "Si3Ge", "host": "Y", "guest": "Al", "share": 0.2, "nitrogen": 0}, "what": "one periodic stack of amorphous Y₀.₈Al₀.₂O₁.₅ and Si₃Ge(001), with two interfaces", "formula": "Al9Y37Ge24O85Si64", "method": "A stack is periodic, with two abrupt interfaces on Si₃Ge(001), and has no native oxide, interlayer, hydrogen or fixed charge. The insulator has just enough extra anions to take the electrons of the faces' cut bonds. The channel is an unstrained, ordered cell of eight atoms, and not a random alloy. The insulator was melted and quenched between the faces by the learned potential PET-MAD, with every mass set to 25 u, under restraints that keep the channel whole, its back bonds free of anions, the anions apart and the film unpolarised. Then r²SCAN relaxed it for up to about eight steps at one k-point, with the channel's inner planes held, and lined up the two sides by the potentials at their atoms. The insulator's edges are medians over 6 cells of the glass alone, which PET-MAD quenched and r²SCAN relaxed. They are from PBE0 with 1/ε∞ of exact exchange, in one snapshot of PET-MAD's zero-point and 300 K vibrations. The channel's edges are HSE06's at r²SCAN's lattice, with the valence edge raised as spin–orbit coupling raises r²SCAN's. The code is our DFT code, but for the channel's lattice and spin–orbit shift and the glass's ε∞, which are VASP's.", "check_against_measurements": {"summary": "This method failed its check, against internal photoemission from one group on 12 channels and photoemission from seven groups on silicon. Between channels, a change in the insulator's conduction edge over the channel's valence edge was 0.68 eV off (root mean square), where 0.5 was allowed and predicting no change gives 0.70. A change of insulator was 0.69 eV off for electrons, against 0.64, and 0.87 for holes, against 0.92. Without silica, both were about twice as far off as predicting no change. Against internal photoemission, the conduction edges of insulators other than silica lay 0.5 eV too low on silicon, on average, and 0.5 eV too high on germanium. Barriers for holes were 0.7 eV too high on average, and Al₂O₃'s and HfO₂'s on silicon 0.9 to 2.3 eV too high. Nine of the alloy channels weren't compared, SiGe among them. The channel's gap, which the barrier for electrons subtracts, is unchecked, as are the density, the permittivity and the bonds.", "properties": {}}, "caveats": ["The potential feels no long-range field, and it sets where the ions near the interface end up, and so the interface's dipole. Melting eight pairs again in r²SCAN moved their mean barriers by up to 0.7 eV, and the standard errors leave that out.", "A stack has a gap if r²SCAN gives it over 0.3 eV at its one k-point. The others are averaged in, and the mean is unsound if they are the majority.", "By our own rule, a cell is partly crystallised if its cations' strongest Bragg peak is over half a perfect crystal's. Glassy ones have 0.15 to 0.4 of it, and some lie between.", "The hybrid's gaps of these glasses can miss those of real films by about 2 eV either way. Silica's is 9.9 eV against a measured 8.9 (Afanas'ev and Stesmans, 2000)."], "against_photoemission": "This very pair wasn't compared. In the check's Y₂O₃ on Si, the insulator's conduction edge over the channel's valence edge is 0.13 eV below the median of 2 series of measurements (whose values span 0.4 eV), and the barrier for holes is 0.14 eV below the median of 2 series of measurements (whose values span 0.8 eV). This design may miss by another amount.", "this_stack": {"electron_barrier_ev": 1.979, "hole_barrier_ev": 3.203, "r2scan_gap_at_one_k_point_ev": 1.149}, "mean_of_all_stacks": {"electron_barrier_ev": 2.164, "hole_barrier_ev": 3.016, "percent_with_a_gap": 90.0}, "partly_crystallised": false, "strongest_bragg_peak_of_the_cations": 0.207, "mean_atom_of_the_channel_faces": {"bonds_to_insulator_anions": 2.062, "bonds_to_insulator_cations": 0.0, "bonds_along_the_face": 0.0, "share_with_under_four_bonds": 0.0}, "largest_force_left_ev_angstrom": 0.454, "quench_ps": 13.8, "structure_from_learned_potential": {"lattice_angstrom": [[10.99, 0.0, 0.0], [0.0, 10.99, 0.0], [0.0, 0.0, 31.7]], "sites_fractional": [["Si", 0.9724, 0.9808, 0.4346], ["Si", 0.2679, 0.2829, 0.4332], ["Si", 0.0195, 0.5218, 0.4349], ["Si", 0.2253, 0.7292, 0.4366], ["Si", 0.518, 0.0163, 0.4303], ["Si", 0.7264, 0.2197, 0.4379], ["Si", 0.4803, 0.4796, 0.4368], ["Si", 0.7683, 0.777, 0.4329], ["Ge", 0.1225, 0.3808, 0.3897], ["Si", 0.3739, 0.1317, 0.3921], ["Ge", 0.1178, 0.8708, 0.3926], ["Si", 0.3754, 0.6263, 0.3937], ["Ge", 0.622, 0.3678, 0.3943], ["Si", 0.87, 0.1239, 0.3919], ["Ge", 0.627, 0.8768, 0.3878], ["Si", 0.8773, 0.6299, 0.3928], ["Si", 0.9978, 0.2484, 0.3482], ["Ge", 0.2486, 0.0004, 0.3487], ["Si", 0.9975, 0.7483, 0.3466], ["Ge", 0.2534, 0.504, 0.3463], ["Si", 0.499, 0.2495, 0.3471], ["Ge", 0.7526, 0.0034, 0.3447], ["Si", 0.4977, 0.7475, 0.3476], ["Ge", 0.75, 0.4999, 0.3496], ["Si", 0.1236, 0.1264, 0.3034], ["Si", 0.3764, 0.3736, 0.3034], ["Si", 0.1236, 0.6264, 0.3034], ["Si", 0.3764, 0.8736, 0.3034], ["Si", 0.6236, 0.1264, 0.3034], ["Si", 0.8764, 0.3736, 0.3034], ["Si", 0.6236, 0.6264, 0.3034], ["Si", 0.8764, 0.8736, 0.3034], ["Si", 0.9986, 0.0014, 0.261], ["Si", 0.2514, 0.2486, 0.261], ["Si", 0.9986, 0.5014, 0.261], ["Si", 0.2514, 0.7486, 0.261], ["Si", 0.4986, 0.0014, 0.261], ["Si", 0.7514, 0.2486, 0.261], ["Si", 0.4986, 0.5014, 0.261], ["Si", 0.7514, 0.7486, 0.261], ["Ge", 0.1236, 0.3736, 0.2176], ["Si", 0.3764, 0.1264, 0.2176], ["Ge", 0.1236, 0.8736, 0.2176], ["Si", 0.3764, 0.6264, 0.2176], ["Ge", 0.6236, 0.3736, 0.2176], ["Si", 0.8764, 0.1264, 0.2176], ["Ge", 0.6236, 0.8736, 0.2176], ["Si", 0.8764, 0.6264, 0.2176], ["Si", 0.9986, 0.2486, 0.1733], ["Ge", 0.2514, 0.0014, 0.1733], ["Si", 0.9986, 0.7486, 0.1733], ["Ge", 0.2514, 0.5014, 0.1733], ["Si", 0.4986, 0.2486, 0.1733], ["Ge", 0.7514, 0.0014, 0.1733], ["Si", 0.4986, 0.7486, 0.1733], ["Ge", 0.7514, 0.5014, 0.1733], ["Si", 0.1236, 0.1264, 0.13], ["Si", 0.3764, 0.3736, 0.13], ["Si", 0.1236, 0.6264, 0.13], ["Si", 0.3764, 0.8736, 0.13], ["Si", 0.6236, 0.1264, 0.13], ["Si", 0.8764, 0.3736, 0.13], ["Si", 0.6236, 0.6264, 0.13], ["Si", 0.8764, 0.8736, 0.13], ["Si", 0.997, 0.9993, 0.0862], ["Si", 0.2611, 0.2443, 0.0885], ["Si", 0.0012, 0.4994, 0.0866], ["Si", 0.259, 0.7434, 0.0874], ["Si", 0.4999, 0.0007, 0.0876], ["Si", 0.7531, 0.2491, 0.0853], ["Si", 0.5022, 0.4968, 0.0855], ["Si", 0.7587, 0.7474, 0.0865], ["Ge", 0.1324, 0.3669, 0.0464], ["Si", 0.4019, 0.1438, 0.0438], ["Ge", 0.1296, 0.868, 0.0466], ["Si", 0.3892, 0.6306, 0.0404], ["Ge", 0.6111, 0.3545, 0.0399], ["Si", 0.8849, 0.1319, 0.0396], ["Ge", 0.6251, 0.8709, 0.0449], ["Si", 0.8925, 0.6328, 0.0407], ["Si", 0.0479, 0.2215, 0.9992], ["Ge", 0.2605, 0.0116, 0.0105], ["Si", 0.0471, 0.7293, 0.9951], ["Ge", 0.2463, 0.5076, 0.0007], ["Si", 0.5152, 0.2257, 0.9726], ["Ge", 0.7332, 0.0157, 0.0003], ["Si", 0.5355, 0.7336, 0.9945], ["Ge", 0.7438, 0.5073, 0.0053], ["O", 0.9002, 0.1205, 0.6126], ["O", 0.2943, 0.8812, 0.7091], ["O", 0.6055, 0.0131, 0.7647], ["Y", 0.0487, 0.0091, 0.594], ["O", 0.878, 0.3503, 0.5572], ["Y", 0.9349, 0.3981, 0.912], ["O", 0.9404, 0.8412, 0.5774], ["O", 0.2602, 0.9177, 0.8069], ["Y", 0.1002, 0.9591, 0.7002], ["O", 0.804, 0.85, 0.7652], ["Y", 0.9287, 0.749, 0.6389], ["O", 0.6974, 0.74, 0.4756], ["O", 0.9871, 0.6207, 0.6993], ["O", 0.4081, 0.9897, 0.8739], ["O", 0.1792, 0.465, 0.6906], ["O", 0.3726, 0.3802, 0.4511], ["O", 0.4084, 0.6696, 0.5579], ["Y", 0.4256, 0.9156, 0.7625], ["O", 0.364, 0.635, 0.7465], ["Y", 0.484, 0.7365, 0.4996], ["Y", 0.7396, 0.5087, 0.6509], ["Y", 0.9151, 0.6918, 0.7569], ["Y", 0.731, 0.9658, 0.8142], ["Y", 0.7864, 0.8353, 0.5337], ["O", 0.7299, 0.7163, 0.6484], ["O", 0.2633, 0.5201, 0.828], ["O", 0.0337, 0.628, 0.812], ["O", 0.113, 0.4002, 0.5568], ["Al", 0.4065, 0.8169, 0.6758], ["Y", 0.2195, 0.2688, 0.6665], ["O", 0.6174, 0.1171, 0.452], ["Y", 0.9649, 0.2533, 0.7719], ["O", 0.5421, 0.5366, 0.4789], ["O", 0.0323, 0.3284, 0.6436], ["O", 0.2255, 0.9186, 0.5655], ["Y", 0.4436, 0.5896, 0.8086], ["O", 0.7615, 0.933, 0.9535], ["O", 0.2942, 0.4466, 0.9511], ["O", 0.4632, 0.7913, 0.817], ["O", 0.0398, 0.1531, 0.7191], ["O", 0.6029, 0.1208, 0.8524], ["Y", 0.2375, 0.2609, 0.9197], ["O", 0.1422, 0.1114, 0.9829], ["O", 0.3281, 0.264, 0.6081], ["O", 0.8405, 0.6254, 0.8806], ["O", 0.5121, 0.8007, 0.9504], ["O", 0.4174, 0.8662, 0.623], ["Y", 0.7139, 0.4633, 0.5216], ["Y", 0.7168, 0.9248, 0.7067], ["O", 0.117, 0.1127, 0.8893], ["O", 0.0123, 0.8074, 0.9526], ["O", 0.8741, 0.2089, 0.8941], ["O", 0.8971, 0.3947, 0.7157], ["O", 0.7325, 0.3117, 0.6363], ["Y", 0.1975, 0.6746, 0.7089], ["O", 0.7067, 0.1232, 0.6993], ["O", 0.1176, 0.144, 0.5472], ["O", 0.1168, 0.4454, 0.8849], ["Y", 0.5684, 0.2098, 0.7418], ["O", 0.8931, 0.1136, 0.8186], ["O", 0.1264, 0.6211, 0.4479], ["Y", 0.8731, 0.1986, 0.6724], ["Al", 0.3518, 0.8614, 0.8483], ["O", 0.9737, 0.9248, 0.8697], ["Al", 0.9934, 0.4023, 0.5933], ["O", 0.6297, 0.6199, 0.9812], ["O", 0.4118, 0.141, 0.7878], ["O", 0.9639, 0.451, 0.4744], ["O", 0.6942, 0.878, 0.8728], ["Y", 0.1513, 0.9363, 0.922], ["O", 0.0345, 0.0461, 0.4746], ["O", 0.2945, 0.9278, 0.9649], ["O", 0.3944, 0.1754, 0.9495], ["Y", 0.7554, 0.1945, 0.5763], ["Y", 0.0984, 0.8215, 0.8199], ["Al", 0.0897, 0.4783, 0.8287], ["Y", 0.4522, 0.5019, 0.7029], ["O", 0.5351, 0.8449, 0.7051], ["O", 0.468, 0.9446, 0.4719], ["O", 0.1415, 0.6238, 0.9764], ["O", 0.2322, 0.7871, 0.8778], ["O", 0.7833, 0.557, 0.784], ["O", 0.1884, 0.072, 0.6456], ["Y", 0.5671, 0.7002, 0.6011], ["Y", 0.2673, 0.2908, 0.5431], ["O", 0.5642, 0.3377, 0.9447], ["O", 0.5543, 0.1166, 0.5942], ["O", 0.2783, 0.794, 0.4787], ["O", 0.7425, 0.294, 0.7743], ["O", 0.7952, 0.4683, 0.9538], ["Y", 0.2663, 0.5812, 0.898], ["Y", 0.7402, 0.2591, 0.846], ["O", 0.5853, 0.8504, 0.5461], ["O", 0.7584, 0.0337, 0.5336], ["O", 0.614, 0.1092, 0.9715], ["O", 0.7866, 0.2722, 0.4806], ["Al", 0.8126, 0.5295, 0.8382], ["O", 0.5479, 0.5097, 0.6343], ["Y", 0.9936, 0.2693, 0.504], ["O", 0.3574, 0.6677, 0.6612], ["Al", 0.9671, 0.0958, 0.8701], ["O", 0.4308, 0.295, 0.6893], ["O", 0.368, 0.1102, 0.5335], ["O", 0.7119, 0.6276, 0.5592], ["Al", 0.017, 0.4691, 0.6784], ["O", 0.4682, 0.4098, 0.7717], ["O", 0.3534, 0.25, 0.8616], ["Y", 0.3122, 0.3237, 0.8003], ["Y", 0.5714, 0.9646, 0.918], ["Y", 0.2243, 0.0057, 0.5032], ["O", 0.9438, 0.5285, 0.6262], ["O", 0.6875, 0.4436, 0.8589], ["Y", 0.2657, 0.7462, 0.5978], ["O", 0.0452, 0.3022, 0.9566], ["O", 0.1278, 0.7908, 0.649], ["O", 0.6086, 0.3377, 0.5549], ["O", 0.6531, 0.4779, 0.7124], ["Al", 0.762, 0.4353, 0.7484], ["Y", 0.5628, 0.0433, 0.527], ["Y", 0.5277, 0.3095, 0.6204], ["O", 0.8721, 0.8764, 0.4523], ["O", 0.1183, 0.354, 0.7919], ["Al", 0.4423, 0.125, 0.8442], ["O", 0.4536, 0.5803, 0.8812], ["Y", 0.8456, 0.8053, 0.9084], ["Y", 0.6047, 0.5084, 0.9175], ["O", 0.1993, 0.2396, 0.4761], ["Y", 0.357, 0.0497, 0.6022], ["O", 0.0784, 0.8123, 0.7513], ["O", 0.9129, 0.9214, 0.6773], ["O", 0.9226, 0.4095, 0.8363]]}, "structure_after_r2scan": {"lattice_angstrom": [[10.99, 0.0, 0.0], [0.0, 10.99, 0.0], [0.0, 0.0, 31.7]], "sites_fractional": [["Si", 0.9619, 0.9817, 0.4352], ["Si", 0.2618, 0.2787, 0.4339], ["Si", 0.0212, 0.5174, 0.4355], ["Si", 0.2216, 0.7262, 0.4367], ["Si", 0.5179, 0.0125, 0.4305], ["Si", 0.723, 0.2164, 0.4372], ["Si", 0.4708, 0.4769, 0.4368], ["Si", 0.7589, 0.7785, 0.4323], ["Ge", 0.1207, 0.378, 0.3894], ["Si", 0.3722, 0.1292, 0.3932], ["Ge", 0.1122, 0.8708, 0.394], ["Si", 0.3724, 0.6263, 0.3937], ["Ge", 0.617, 0.3665, 0.3949], ["Si", 0.8674, 0.1248, 0.3913], ["Ge", 0.6217, 0.8756, 0.3864], ["Si", 0.8748, 0.6289, 0.3946], ["Si", 0.9965, 0.2476, 0.3474], ["Ge", 0.2471, 0.9989, 0.3491], ["Si", 0.9951, 0.7465, 0.3471], ["Ge", 0.2522, 0.5025, 0.3462], ["Si", 0.4965, 0.2472, 0.3471], ["Ge", 0.751, 0.0021, 0.3442], ["Si", 0.4948, 0.7452, 0.3468], ["Ge", 0.7492, 0.4994, 0.3499], ["Si", 0.1236, 0.1264, 0.3034], ["Si", 0.3764, 0.3736, 0.3034], ["Si", 0.1236, 0.6264, 0.3034], ["Si", 0.3764, 0.8736, 0.3034], ["Si", 0.6236, 0.1264, 0.3034], ["Si", 0.8764, 0.3736, 0.3034], ["Si", 0.6236, 0.6264, 0.3034], ["Si", 0.8764, 0.8736, 0.3034], ["Si", 0.9986, 0.0014, 0.261], ["Si", 0.2514, 0.2486, 0.261], ["Si", 0.9986, 0.5014, 0.261], ["Si", 0.2514, 0.7486, 0.261], ["Si", 0.4986, 0.0014, 0.261], ["Si", 0.7514, 0.2486, 0.261], ["Si", 0.4986, 0.5014, 0.261], ["Si", 0.7514, 0.7486, 0.261], ["Ge", 0.1236, 0.3736, 0.2176], ["Si", 0.3764, 0.1264, 0.2176], ["Ge", 0.1236, 0.8736, 0.2176], ["Si", 0.3764, 0.6264, 0.2176], ["Ge", 0.6236, 0.3736, 0.2176], ["Si", 0.8764, 0.1264, 0.2176], ["Ge", 0.6236, 0.8736, 0.2176], ["Si", 0.8764, 0.6264, 0.2176], ["Si", 0.9986, 0.2486, 0.1733], ["Ge", 0.2514, 0.0014, 0.1733], ["Si", 0.9986, 0.7486, 0.1733], ["Ge", 0.2514, 0.5014, 0.1733], ["Si", 0.4986, 0.2486, 0.1733], ["Ge", 0.7514, 0.0014, 0.1733], ["Si", 0.4986, 0.7486, 0.1733], ["Ge", 0.7514, 0.5014, 0.1733], ["Si", 0.1236, 0.1264, 0.13], ["Si", 0.3764, 0.3736, 0.13], ["Si", 0.1236, 0.6264, 0.13], ["Si", 0.3764, 0.8736, 0.13], ["Si", 0.6236, 0.1264, 0.13], ["Si", 0.8764, 0.3736, 0.13], ["Si", 0.6236, 0.6264, 0.13], ["Si", 0.8764, 0.8736, 0.13], ["Si", 0.0008, 0.9983, 0.0857], ["Si", 0.2595, 0.2447, 0.0903], ["Si", 0.999, 0.5019, 0.0873], ["Si", 0.2555, 0.7474, 0.0878], ["Si", 0.4941, 0.0042, 0.0901], ["Si", 0.7472, 0.2494, 0.0838], ["Si", 0.4985, 0.4936, 0.0844], ["Si", 0.7544, 0.7521, 0.0868], ["Ge", 0.1323, 0.3701, 0.0486], ["Si", 0.4106, 0.1574, 0.048], ["Ge", 0.1375, 0.8748, 0.0433], ["Si", 0.3819, 0.6298, 0.0426], ["Ge", 0.5957, 0.3455, 0.0352], ["Si", 0.8842, 0.1315, 0.0406], ["Ge", 0.6156, 0.8776, 0.0468], ["Si", 0.8877, 0.6364, 0.0421], ["Si", 0.0496, 0.222, 0.0032], ["Ge", 0.279, 0.0255, 0.0093], ["Si", 0.0369, 0.7345, 0.9969], ["Ge", 0.2378, 0.5134, 0.0019], ["Si", 0.5443, 0.261, 0.9634], ["Ge", 0.7231, 0.0257, 0.003], ["Si", 0.5269, 0.7312, 0.9987], ["Ge", 0.7427, 0.5116, 0.0052], ["O", 0.8837, 0.0887, 0.6213], ["O", 0.2738, 0.8668, 0.7102], ["O", 0.5735, 0.0091, 0.7671], ["Y", 0.0391, 0.9912, 0.5946], ["O", 0.8682, 0.3314, 0.5602], ["Y", 0.9267, 0.3896, 0.9175], ["O", 0.9187, 0.8313, 0.5782], ["O", 0.2421, 0.9182, 0.8101], ["Y", 0.0825, 0.9451, 0.7], ["O", 0.7788, 0.8622, 0.7748], ["Y", 0.9109, 0.7334, 0.639], ["O", 0.6861, 0.7375, 0.4743], ["O", 0.9859, 0.6156, 0.6996], ["O", 0.4084, 0.9979, 0.8709], ["O", 0.1661, 0.4492, 0.6965], ["O", 0.36, 0.3822, 0.4517], ["O", 0.3937, 0.6636, 0.5585], ["Y", 0.4011, 0.9079, 0.7643], ["O", 0.3551, 0.6221, 0.7498], ["Y", 0.4754, 0.73, 0.5], ["Y", 0.7241, 0.4933, 0.6539], ["Y", 0.8947, 0.7212, 0.7501], ["Y", 0.7053, 0.9909, 0.8193], ["Y", 0.7712, 0.8288, 0.5329], ["O", 0.7149, 0.6918, 0.6461], ["O", 0.2473, 0.5173, 0.8297], ["O", 0.0146, 0.6374, 0.8225], ["O", 0.1023, 0.3932, 0.5592], ["Al", 0.3895, 0.8059, 0.6773], ["Y", 0.2097, 0.2575, 0.6678], ["O", 0.6222, 0.1076, 0.4519], ["Y", 0.9378, 0.241, 0.7733], ["O", 0.532, 0.5282, 0.4801], ["O", 0.022, 0.3206, 0.6451], ["O", 0.213, 0.9095, 0.5652], ["Y", 0.4394, 0.5783, 0.8137], ["O", 0.7353, 0.9245, 0.9605], ["O", 0.2832, 0.4572, 0.9517], ["O", 0.4397, 0.7834, 0.8192], ["O", 0.0206, 0.1404, 0.7208], ["O", 0.5788, 0.1635, 0.8344], ["Y", 0.2335, 0.2707, 0.9212], ["O", 0.1444, 0.1136, 0.9862], ["O", 0.3159, 0.2523, 0.6091], ["O", 0.7717, 0.66, 0.8794], ["O", 0.4947, 0.7863, 0.9529], ["O", 0.4007, 0.8539, 0.6246], ["Y", 0.694, 0.4453, 0.5215], ["Y", 0.6937, 0.9307, 0.7151], ["O", 0.1008, 0.1196, 0.8944], ["O", 0.9963, 0.8121, 0.9548], ["O", 0.854, 0.2122, 0.8961], ["O", 0.8805, 0.3924, 0.7142], ["O", 0.7165, 0.2959, 0.6387], ["Y", 0.1886, 0.6606, 0.7161], ["O", 0.7146, 0.1283, 0.7136], ["O", 0.1054, 0.1348, 0.5492], ["O", 0.1027, 0.4431, 0.8885], ["Y", 0.5535, 0.2143, 0.7539], ["O", 0.8838, 0.111, 0.8214], ["O", 0.1299, 0.6135, 0.4501], ["Y", 0.8627, 0.1991, 0.6755], ["Al", 0.3376, 0.8652, 0.8509], ["O", 0.9613, 0.9335, 0.8758], ["Al", 0.9817, 0.3926, 0.5949], ["O", 0.6218, 0.6203, 0.9851], ["O", 0.3743, 0.1424, 0.7853], ["O", 0.9698, 0.44, 0.4745], ["O", 0.6696, 0.9218, 0.8802], ["Y", 0.1378, 0.9476, 0.9277], ["O", 0.0199, 0.0451, 0.4766], ["O", 0.3176, 0.9718, 0.9574], ["O", 0.4082, 0.2207, 0.9508], ["Y", 0.7472, 0.1765, 0.5809], ["Y", 0.0771, 0.8261, 0.8249], ["Al", 0.06, 0.483, 0.8345], ["Y", 0.4383, 0.4894, 0.7051], ["O", 0.5172, 0.8391, 0.7068], ["O", 0.4682, 0.9404, 0.4721], ["O", 0.1319, 0.6297, 0.9781], ["O", 0.219, 0.7993, 0.8831], ["O", 0.7891, 0.57, 0.7808], ["O", 0.1769, 0.0635, 0.6472], ["Y", 0.5563, 0.687, 0.6004], ["Y", 0.2524, 0.2799, 0.5446], ["O", 0.6025, 0.3477, 0.9267], ["O", 0.5425, 0.1012, 0.5979], ["O", 0.2743, 0.7921, 0.4789], ["O", 0.7383, 0.3091, 0.7813], ["O", 0.798, 0.4962, 0.9524], ["Y", 0.2472, 0.5887, 0.899], ["Y", 0.708, 0.2962, 0.8549], ["O", 0.5728, 0.8445, 0.5473], ["O", 0.7473, 0.0268, 0.5353], ["O", 0.6196, 0.1275, 0.9685], ["O", 0.78, 0.27, 0.4805], ["Al", 0.788, 0.5589, 0.8369], ["O", 0.5326, 0.4967, 0.6362], ["Y", 0.982, 0.26, 0.5042], ["O", 0.3302, 0.6588, 0.6637], ["Al", 0.9518, 0.1018, 0.8731], ["O", 0.414, 0.2882, 0.6903], ["O", 0.3562, 0.0999, 0.5352], ["O", 0.6898, 0.614, 0.5562], ["Al", 0.0067, 0.4618, 0.6803], ["O", 0.4479, 0.397, 0.774], ["O", 0.3287, 0.2525, 0.8601], ["Y", 0.2768, 0.3281, 0.7994], ["Y", 0.5307, 0.9678, 0.9289], ["Y", 0.2122, 0.0001, 0.5029], ["O", 0.9302, 0.5183, 0.6277], ["O", 0.6425, 0.4841, 0.8467], ["Y", 0.251, 0.7382, 0.5983], ["O", 0.0441, 0.3018, 0.9606], ["O", 0.1003, 0.8119, 0.6437], ["O", 0.597, 0.315, 0.5561], ["O", 0.6378, 0.4709, 0.7161], ["Al", 0.7562, 0.4412, 0.7503], ["Y", 0.5519, 0.04, 0.528], ["Y", 0.5129, 0.296, 0.622], ["O", 0.8543, 0.8845, 0.4523], ["O", 0.0768, 0.3567, 0.7983], ["Al", 0.4199, 0.1334, 0.84], ["O", 0.434, 0.5906, 0.8846], ["Y", 0.822, 0.8265, 0.911], ["Y", 0.6072, 0.5529, 0.9127], ["O", 0.1946, 0.2289, 0.4767], ["Y", 0.344, 0.0379, 0.6031], ["O", 0.0703, 0.8066, 0.7553], ["O", 0.8856, 0.8644, 0.6937], ["O", 0.8876, 0.4354, 0.8487]]}, "definitions": "The barrier for holes is the channel's valence edge less the insulator's, and that for electrons is the insulator's conduction edge less the channel's. By our own rule, the glass's valence edge passes over one filled level for every 20 anions, which in oxides usually puts it 0.2 to 0.7 eV under the highest, and with nitrogen can put it further. Its conduction edge passes over up to as many empty levels that are spread over fewer than ten atoms.", "run_times": ["r²SCAN and HSE06 on the channel's crystal in our DFT code (8 atoms): 120 s on 16 vCPUs (Intel Xeon).", "melt, quench and vibrations of the glass with PET-MAD, 6 runs (100 atoms): 1,628 to 1,835 s each on 4 vCPUs (AMD EPYC, Intel Xeon).", "r²SCAN relaxation of the glass in our DFT code, 6 runs (100 atoms): 88 to 340 s each on 16 vCPUs (AMD EPYC, Intel Xeon).", "levels of the glass in our DFT code, once with HSE06 and twice with dielectric-dependent PBE0, 6 runs (100 atoms): 212 to 380 s each on 16 vCPUs (AMD EPYC, Intel Xeon).", "melt and quench of the insulator on the channel with PET-MAD, 10 runs (219 atoms): 680 to 1,261 s each on 16 vCPUs (AMD EPYC, Intel Xeon).", "r²SCAN relaxation of the stack in our DFT code, 10 runs (219 atoms): 130 to 404 s each on 16 vCPUs (AMD EPYC, Intel Xeon)."]}